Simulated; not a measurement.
{"formula": "Ba(OH)Br·2H2O", "space_group": "P4/nmm", "property": "refractive index and optical absorption", "method": {"name": "r²SCAN+rVV10 by independent particles, moved to HSE06's gap, without excitons, local fields, phonons or spin–orbit coupling", "program": "dft", "known_error": "In our tests on 54 crystals with direct gaps over 1.2 eV, it missed the refractive index measured below the gap by 3% on average, while Abbe numbers were about a quarter too high, and absorption near the edge was often only half the measured."}, "notes": ["Local fields would lower the index and the absorption most for light polarised perpendicular to its layers. In our tests on four layered semiconductors, that index less the one within the layers was 0.2 to 0.6 too high, so a large birefringence may be half the real one, and a small one many times too small or of the wrong sign.", "The onsets share the error of HSE06's gap. In our tests on 19 crystals other than halides to which it gave over 6 eV, HSE06 missed the measured gap, mostly an edge of absorption, by 0.65 eV on average, and was usually too narrow.", "The remaining notes are on the crystal's structure and ground state.", "The gap in r²SCAN+rVV10 is typically 20 to 30% too narrow, by our tests."], "caution": "Some of these results are doubtful; see the notes after them.", "values": {"refractive_index_at_long_wavelengths": 1.7, "electronic_permittivity": 2.88, "refractive_index_at_589_nm": 1.72, "refractive_index_at_589_nm_by_polarisation": {"across c": 1.73, "along c": 1.7}, "birefringence_at_long_wavelengths": 0.025, "birefringence_at_589_nm": 0.028, "abbe_number": 49, "onset_of_direct_absorption_at_1_per_μm_eV": 6.5, "onset_above_band_gap_eV": 0.19, "onset_of_direct_absorption_at_10_per_μm_eV": 7.17, "direct_absorption_at_589_nm_per_μm": 0, "efficiency_of_an_ideal_solar_cell_0.5_μm_thick_by_direct_absorption_percent": 0.0}, "structure": {"origin_choice": 2, "cell": {"a": 4.551, "c": 11.561}, "sites": [["Ba", "2c", 0.25, 0.25, 0.1933], ["O", "2c", 0.25, 0.25, 0.5614], ["O", "4f", 0.75, 0.25, 0.331], ["H", "2c", 0.25, 0.25, 0.4783], ["H", "8i", 0.25, 0.5707, 0.6178], ["Br", "2c", 0.25, 0.25, 0.9015]], "relaxed_in": "r²SCAN+rVV10", "starting_structure": "a measured one, of the deuterated compound, from the Crystallography Open Database"}, "ground_state": {"method": "r²SCAN+rVV10", "program": "dft", "energy_above_hull_meV_per_atom": 0, "magnetic_order": "none"}, "notes_on_the_results": {"notes": ["Every transition is moved up by 0.89 eV, which makes the least direct gap 6.32 eV, as in HSE06. That is also its band gap.", "The transition across r²SCAN+rVV10's least direct gap, at Γ, is forbidden or nearly so: its Kane energy 2|p|²/m is under 0.01 eV. The first transition at that point whose mean Kane energy is 1 eV or more lies 0.16 eV higher.", "Some polarisation reaches 1 per μm at 6.49 eV, and at 6.69 eV all of them do, a spread of 0.20 eV. By axis, it is first reached at 6.49 eV across c and 6.69 eV along c.", "Up to 13 eV, the mean ε₂, smoothed, has peaks of 5.5 at 8.3 eV, 4.7 at 9.2 eV and 2.7 at 12.1 eV.", "Spin–orbit coupling, which is left out, narrows the band gap by 0.06 eV, and may move the onsets by as much."]}, "run_times": {"this_property": ["HSE06 single point with band energies (20 atoms, 32 k-points, bands at 1 k-point): 17 s on 16 vCPUs (AMD EPYC).", "r²SCAN+rVV10 single point with independent-particle optics, 2 runs (20 atoms, 72 k-points): 18 s (1 k-point for the optics, 46 empty bands) and 2.2 min (65 empty bands) on 4 vCPUs (AMD EPYC).", "Together these used 14 vCPU-minutes."]}}